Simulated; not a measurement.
{"material": "amorphous SiO₂/largely crystalline HfO₂ with an oxide layer of 75% Mg and 25% Sc", "family": "dipole layers between amorphous silica and largely crystalline hafnia", "design": {"dopant": "Mg", "codopant": "Sc", "share": 25}, "added_cations_1e14_per_cm2": {"Mg": 5.44, "Sc": 1.81}, "method": "Learned potentials made this structure. NEP89 quenched the two films, and PET-MAD relaxed them, and then, with every mass set to 25 u, melted the middle of the stack at 5000 K, held it at 3200 K for 4.5 ps, cooled it to 1400 K in 9 ps and then to 100 K, and relaxed it. r²SCAN at 500 eV (PAW, Γ point, dipole correction) then relaxed it for up to 12 steps, towards 0.12 eV/Å. Atoms tagged 0 stayed where the potentials put them, and those tagged 2 moved as one body. The undoped stacks' and crystalline oxides' values were calculated beforehand in the DFT code, with the same PAW files. A threshold shift is the vacuum step of a blank, which is the same stack with a layer of HfO₂, less this stack's.", "check_against_measurements": "This method missed its check: for six elements, differences between mean shifts were 0.32 V off, where 0.25 was allowed and predicting no change gives 0.44. That supports a large change's direction, and not its size. The other quantities are unchecked. Measured with Sc alone, in other stacks: −0.05 V for a whole film of its oxide, with fixed charge taken out (Adachi et al., ECS Transactions 11(4), 157, 2007).", "limits": "There is no silicon channel, gate metal or fixed charge, and the layer was put at the interface by hand. The potentials have no explicit long-range electrostatics. PET-MAD's energies favour large dipoles more than r²SCAN's do, so it probably exaggerates differences between layers. The slab's free faces can set its gap. The melt's height is fixed by an assumed volume for each oxide, which the added thickness mostly repeats.", "note": "This is one small glass. Its step scatters from glass to glass by 0.6 to 1.2 V, depending on the layer, so only the mean of many is a prediction. A state's shares are as the DFT code divides it among the atoms, and another division would give other shares.", "zero_of_the_shifts": "The blank only adds HfO₂ to HfO₂, which should shift nothing, yet its vacuum step lies 0.26 ± 0.05 V from that of the stack with no layer, for an unknown cause. So the zero of these shifts is unsure by about that much, and those from the blank were mostly more negative than the measured ones.", "threshold_shift_of_all_cells_V": {"mean": -0.385, "standard_error": 0.079, "cells": 128, "mean_from_the_stack_with_no_layer": -0.121}, "r2SCAN": {"vacuum_step_hafnia_less_silica_eV": 0.777, "slab_gap_eV": 3.173, "highest_filled_state_shares": {"O": 0.96, "Si": 0.0, "Hf": 0.04, "Sc": 0.0, "Mg": 0.0}, "lowest_empty_state_shares": {"O": 0.65, "Si": 0.17, "Hf": 0.01, "Sc": 0.0, "Mg": 0.16}, "threshold_shift_V": -2.192, "largest_force_left_eV_per_angstrom": 0.111, "dopants": {"Mg": {"effective_coordination_number": 3.57, "oxygen_bond_angstrom": 1.977, "share_of_its_oxygens_on_Si": 0.76, "share_of_its_oxygens_on_Hf": 0.52}, "Sc": {"effective_coordination_number": 4.51, "oxygen_bond_angstrom": 2.068, "share_of_its_oxygens_on_Si": 0.25, "share_of_its_oxygens_on_Hf": 0.75}}, "Si_O_Si_bridges": 38, "oxygens_on_one_Si": 20, "O_O_bonds": 0}, "structure_from_the_learned_potentials": {"cell_angstrom": [10.5, 10.5, 28.0], "elements": "O O O O O Si Si O Si Si Si O Si Si O O O Si O Si Si O O Si Si Si O O O O O Si O O O O O O O O Si O O O Si O O O O O O O O Si O O O Si Si O Si Si Si O Si O Si O O O O O Hf O O O Hf O Hf O O O O O O O Hf O O O Hf Hf O O O O Hf O O O O O O Hf Hf O Hf O Hf O O Hf O O Hf Hf O O Hf O Hf O Hf O Hf O Hf O O Hf O Hf O O Hf O O O O O O O Hf Hf O Sc O O Mg Sc O Mg O Mg O O Mg O O Mg Mg", "tags": "10101100000011110010110100110001001100111010000101011100101101001011011021122222121211221221222121211111111222211122211221121112221212122121121111111111111111111", "positions_angstrom": [[9.437, 7.471, 10.351], [6.463, 9.793, 5.147], [8.594, 5.069, 12.788], [7.145, 3.904, 5.528], [2.559, 4.502, 12.705], [9.357, 0.81, 8.897], [5.062, 9.721, 5.985], [4.737, 3.018, 6.071], [2.286, 0.317, 6.064], [1.471, 7.931, 7.333], [6.609, 5.971, 8.42], [3.157, 4.156, 7.801], [1.425, 5.104, 11.714], [9.076, 3.933, 11.722], [1.258, 8.18, 8.968], [4.949, 3.998, 13.415], [5.326, 6.929, 8.045], [5.747, 4.28, 6.262], [0.971, 6.507, 12.318], [3.699, 2.698, 7.26], [10.495, 8.56, 10.03], [3.114, 0.154, 9.899], [3.79, 0.089, 5.428], [3.674, 4.939, 13.874], [8.681, 3.822, 6.095], [6.807, 9.943, 8.414], [9.861, 9.997, 9.63], [4.361, 7.84, 10.813], [4.597, 8.189, 5.875], [6.177, 4.528, 7.813], [0.676, 4.201, 8.439], [3.716, 1.595, 9.866], [8.748, 3.639, 7.715], [8.982, 10.395, 5.208], [0.28, 3.941, 11.886], [6.638, 6.345, 10.009], [1.889, 9.407, 6.776], [8.011, 6.479, 7.699], [9.829, 2.177, 9.579], [7.634, 0.8, 8.987], [2.152, 4.104, 9.106], [4.516, 2.015, 8.479], [4.883, 0.415, 16.766], [9.978, 0.842, 7.424], [9.97, 1.032, 5.808], [5.452, 10.163, 7.524], [8.366, 7.775, 5.385], [2.521, 2.755, 9.935], [2.732, 6.909, 7.081], [0.971, 8.864, 11.359], [0.962, 0.732, 5.2], [1.671, 8.66, 13.847], [10.124, 10.133, 15.05], [0.656, 8.026, 12.783], [9.45, 2.54, 5.448], [2.49, 1.681, 6.938], [8.113, 2.667, 11.683], [7.912, 9.303, 5.726], [5.934, 7.772, 10.632], [6.499, 9.059, 9.718], [9.066, 6.73, 6.439], [7.208, 6.417, 15.968], [4.341, 6.862, 6.736], [4.889, 5.607, 5.831], [5.428, 0.026, 15.256], [9.337, 5.275, 5.758], [9.734, 3.697, 8.978], [6.64, 7.785, 12.1], [0.046, 7.358, 6.769], [2.088, 5.285, 10.235], [9.06, 4.565, 10.162], [7.828, 9.237, 7.359], [9.635, 9.356, 21.313], [1.452, 0.74, 18.223], [0.376, 4.952, 15.002], [0.248, 0.606, 21.034], [6.967, 7.605, 22.404], [5.815, 2.356, 22.844], [4.376, 2.354, 21.324], [3.007, 9.347, 22.786], [9.692, 9.419, 19.095], [0.563, 5.856, 22.849], [1.245, 4.271, 17.845], [5.816, 5.859, 22.844], [6.901, 6.746, 17.524], [5.01, 3.806, 16.935], [6.967, 4.106, 22.409], [3.006, 5.85, 22.797], [4.186, 7.582, 16.92], [0.249, 4.104, 21.037], [9.632, 2.356, 21.316], [8.422, 7.868, 18.67], [2.97, 0.604, 20.838], [5.496, 4.104, 21.028], [3.007, 2.346, 22.802], [1.002, 7.598, 16.785], [9.634, 5.856, 21.312], [9.412, 3.851, 16.806], [0.564, 2.353, 22.853], [4.948, 5.789, 19.197], [2.269, 1.648, 13.385], [5.136, 1.414, 14.386], [6.808, 7.617, 14.949], [1.281, 3.242, 14.323], [8.085, 0.874, 18.764], [7.139, 10.269, 15.082], [8.55, 8.746, 14.93], [5.497, 7.602, 21.018], [4.378, 5.852, 21.323], [2.973, 7.592, 20.838], [8.254, 2.359, 22.781], [5.197, 7.702, 18.518], [9.331, 0.849, 17.136], [6.762, 5.043, 15.286], [1.715, 7.601, 22.423], [1.714, 4.101, 22.429], [8.223, 4.106, 20.825], [6.891, 2.373, 18.619], [0.13, 5.682, 17.066], [8.223, 0.61, 20.824], [6.964, 0.606, 22.407], [9.592, 6.217, 18.748], [0.297, 9.693, 17.213], [8.254, 9.356, 22.774], [0.298, 2.555, 17.671], [2.203, 9.848, 16.279], [5.667, 3.253, 15.219], [2.971, 4.093, 20.845], [0.564, 9.353, 22.851], [4.38, 9.352, 21.315], [3.871, 6.51, 14.083], [1.716, 0.602, 22.425], [9.567, 2.178, 19.241], [0.251, 7.606, 21.029], [5.477, 3.775, 18.762], [5.816, 9.356, 22.837], [8.255, 5.86, 22.776], [4.565, 9.324, 14.583], [8.225, 7.604, 20.822], [6.834, 9.12, 18.737], [4.121, 9.372, 19.144], [5.494, 0.606, 21.022], [8.838, 4.266, 14.882], [3.488, 0.541, 18.314], [4.195, 2.281, 19.137], [2.801, 7.98, 15.653], [9.808, 2.68, 14.081], [4.853, 1.854, 11.04], [5.32, 7.784, 13.619], [1.588, 0.197, 14.57], [7.511, 2.665, 15.219], [6.75, 1.975, 10.606], [3.07, 4.071, 15.088], [8.826, 1.264, 15.216], [8.838, 6.341, 15.736], [9.568, 8.065, 13.218], [4.099, 2.116, 12.851], [8.976, 8.635, 16.831], [1.148, 1.946, 15.83], [8.406, 6.869, 11.874], [2.841, 8.87, 10.348]]}, "structure_after_r2SCAN": {"cell_angstrom": [10.5, 10.5, 28.0], "elements": "O O O O O Si Si O Si Si Si O Si Si O O O Si O Si Si O O Si Si Si O O O O O Si O O O O O O O O Si O O O Si O O O O O O O O Si O O O Si Si O Si Si Si O Si O Si O O O O O Hf O O O Hf O Hf O O O O O O O Hf O O O Hf Hf O O O O Hf O O O O O O Hf Hf O Hf O Hf O O Hf O O Hf Hf O O Hf O Hf O Hf O Hf O Hf O O Hf O Hf O O Hf O O O O O O O Hf Hf O Sc O O Mg Sc O Mg O Mg O O Mg O O Mg Mg", "tags": "10101100000011110010110100110001001100111010000101011100101101001011011021122222121211221221222121211111111222211122211221121112221212122121121111111111111111111", "positions_angstrom": [[9.524, 7.463, 10.381], [6.463, 9.793, 5.147], [8.862, 5.086, 12.8], [7.145, 3.904, 5.528], [2.772, 4.536, 12.666], [9.38, 0.791, 8.906], [5.062, 9.721, 5.985], [4.737, 3.018, 6.071], [2.286, 0.317, 6.064], [1.471, 7.931, 7.333], [6.609, 5.971, 8.42], [3.157, 4.156, 7.801], [1.603, 5.11, 11.689], [9.251, 3.948, 11.705], [1.286, 8.186, 8.953], [5.282, 4.054, 13.212], [5.326, 6.929, 8.045], [5.747, 4.28, 6.262], [1.134, 6.502, 12.298], [3.699, 2.698, 7.26], [10.568, 8.562, 10.049], [3.206, 0.166, 9.962], [3.79, 0.089, 5.428], [4.006, 4.954, 13.726], [8.681, 3.822, 6.095], [6.807, 9.943, 8.414], [9.909, 9.993, 9.646], [4.466, 7.844, 10.824], [4.597, 8.189, 5.875], [6.177, 4.528, 7.813], [0.676, 4.201, 8.439], [3.777, 1.621, 9.895], [8.748, 3.639, 7.715], [8.982, 10.395, 5.208], [0.441, 3.974, 11.695], [6.654, 6.311, 9.998], [1.889, 9.407, 6.776], [8.011, 6.479, 7.699], [9.853, 2.167, 9.565], [7.663, 0.79, 8.988], [2.168, 4.103, 9.108], [4.516, 2.015, 8.479], [5.173, 0.391, 16.771], [9.978, 0.842, 7.424], [9.97, 1.032, 5.808], [5.452, 10.163, 7.524], [8.366, 7.775, 5.385], [2.562, 2.76, 9.94], [2.732, 6.909, 7.081], [1.08, 8.872, 11.346], [0.962, 0.732, 5.2], [1.954, 8.616, 13.77], [10.459, 10.228, 14.876], [0.858, 8.018, 12.778], [9.45, 2.54, 5.448], [2.49, 1.681, 6.938], [8.289, 2.674, 11.748], [7.912, 9.303, 5.726], [6.035, 7.749, 10.649], [6.564, 9.034, 9.707], [9.066, 6.73, 6.439], [7.659, 6.414, 15.93], [4.341, 6.862, 6.736], [4.889, 5.607, 5.831], [5.717, 0.083, 15.259], [9.337, 5.275, 5.758], [9.74, 3.689, 8.976], [6.808, 7.778, 12.078], [0.046, 7.358, 6.769], [2.22, 5.316, 10.188], [9.046, 4.549, 10.145], [7.828, 9.237, 7.359], [10.163, 9.241, 21.268], [1.921, 0.638, 18.202], [0.825, 4.961, 14.977], [0.776, 0.491, 20.989], [7.495, 7.491, 22.359], [6.343, 2.241, 22.799], [4.904, 2.239, 21.279], [3.535, 9.233, 22.741], [10.212, 9.278, 19.043], [1.091, 5.742, 22.804], [1.709, 4.17, 17.818], [6.344, 5.744, 22.799], [7.341, 6.736, 17.483], [5.508, 3.718, 16.891], [7.496, 3.992, 22.364], [3.534, 5.736, 22.752], [4.624, 7.534, 16.85], [0.777, 3.99, 20.992], [10.16, 2.242, 21.271], [8.893, 7.775, 18.639], [3.498, 0.49, 20.794], [6.024, 3.989, 20.983], [3.535, 2.232, 22.758], [1.464, 7.469, 16.784], [10.162, 5.742, 21.267], [9.898, 3.668, 16.72], [1.092, 2.239, 22.808], [5.433, 5.7, 19.133], [2.587, 1.658, 13.338], [5.443, 1.47, 14.382], [7.294, 7.629, 14.914], [1.698, 3.203, 14.422], [8.517, 0.726, 18.747], [7.415, 10.354, 15.127], [8.868, 8.962, 14.923], [6.025, 7.488, 20.973], [4.906, 5.737, 21.278], [3.501, 7.477, 20.793], [8.782, 2.245, 22.736], [5.636, 7.613, 18.455], [9.775, 0.725, 17.11], [7.112, 5.108, 15.184], [2.244, 7.487, 22.378], [2.242, 3.986, 22.384], [8.751, 3.991, 20.78], [7.359, 2.242, 18.587], [0.578, 5.578, 17.052], [8.751, 0.495, 20.779], [7.492, 0.492, 22.362], [10.023, 6.101, 18.711], [0.731, 9.616, 17.2], [8.782, 9.242, 22.729], [0.756, 2.457, 17.69], [2.506, 9.739, 16.153], [6.027, 3.351, 15.095], [3.499, 3.979, 20.8], [1.092, 9.239, 22.806], [4.908, 9.238, 21.27], [4.187, 6.516, 14.014], [2.244, 0.487, 22.38], [10.031, 2.047, 19.208], [0.779, 7.492, 20.984], [5.977, 3.686, 18.72], [6.344, 9.241, 22.792], [8.783, 5.745, 22.731], [4.911, 9.366, 14.546], [8.753, 7.489, 20.777], [7.357, 9.097, 18.707], [4.63, 9.273, 19.121], [6.022, 0.491, 20.977], [9.229, 4.263, 14.851], [3.933, 0.482, 18.427], [4.693, 2.213, 19.117], [3.153, 7.89, 15.629], [10.244, 2.723, 14.012], [4.977, 1.895, 11.0], [5.681, 7.789, 13.71], [1.937, 0.139, 14.48], [7.875, 2.704, 15.099], [6.892, 2.031, 10.672], [3.575, 4.031, 14.987], [9.297, 1.393, 15.247], [9.264, 6.16, 15.827], [9.785, 8.081, 13.237], [4.39, 2.147, 12.853], [9.428, 8.562, 16.738], [1.55, 1.847, 15.824], [8.597, 6.91, 11.986], [2.95, 8.887, 10.429]]}, "run_times": ["melt and quench of 2 cells with the learned potential PET-MAD, 64 runs (161 atoms): 1,972 to 5,791 s each on 4 vCPUs (AMD EPYC, Intel Xeon).", "r²SCAN relaxation, 128 runs (161 atoms): 85 to 767 s each on 16 vCPUs (AMD EPYC, Intel Xeon).", "HSE06 single point, 4 runs (161 atoms): 411 to 1,130 s each on 16 vCPUs (AMD EPYC, Intel Xeon)."]}